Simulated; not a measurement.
{"fragment": "SiI3N(CH3)2", "formula": "SiC2H6NI3", "face": "TiSi(210)", "about": "Part of a network of reactions for the thermal atomic layer deposition of TiSi on itself. The slab was cut from the crystal at rev-vdW-DF2's lattice (a = 6.520, b = 3.632, c = 4.994 Å), and is 8.2 Å thick, with its lowest 56% of atoms held and Si outermost. In rev-vdW-DF2 it had the lowest surface energy of 38 endings of 9 low-index faces that aren't polar, each in its smallest cell, at chemical potentials midway between those of the film's equilibria with its two neighbouring solids. In rev-vdW-DF2's tests of this slab with Cl, CO and an adatom, a finer k-mesh than the energies' moved an energy of adsorption by up to 0.005 eV (0.3%), a wider cell (where the site was the same) by 0.006 eV (0.4%), and more held layers by 0.03 eV (1.6%), where the percentages are of those energies' mean size.", "method": "Plane-wave PAW DFT. rev-vdW-DF2 made the structures and vibrations, from starts that learned potentials proposed, and r²SCAN+rVV10, optB88-vdW and RPBE are single points on those structures. optB88-vdW is close kin to rev-vdW-DF2, so their agreement shows little, and RPBE has no dispersion, so it binds large fragments too weakly. A star marks what is adsorbed. Each fragment is alone in its cell on a clean face, where a film that grows is crowded and rough. Energies are electronic, with no zero-point energy unless they say so. The slab is Ti32Si32, with its lowest 36 atoms held, in a cell of 0.97 nm² by 27.5 Å, with a dipole correction. Its k-mesh is 2×2 shifted for structures and 3×3 shifted for energies, which are extrapolated from a Gaussian smearing of 0.2 eV. Each energy had a search for lower electronic states. rev-vdW-DF2's also tested for a magnet, and the other methods have spin only where it found one. Free molecules and solids were relaxed in rev-vdW-DF2 too, in cells and meshes of their own, and each method has one cutoff for them and the slab. Atoms count as bonded within 1.22 times the sum of their covalent radii plus 0.1 Å, and hollows of different stacking aren't told apart. Wavenumbers are with the slab held still, so by the reduced mass the stretch of a bond to one of its atoms is too low, by up to about half where that atom is much the lighter.", "search": "The learned potential PET-MAD relaxed 112 starts, which were made by bringing the free molecule down onto the face, so a form that lies behind a barrier isn't among them. It then tried 96 changes to the lowest. Another learned potential relaxed 144 more starts. DFT relaxed 5 of the proposed structures.", "known_errors": ["Against 9 binding energies of H, O and small molecules on Ru, Rh and Ir, derived from measurements, the mean absolute error was 0.33 eV (29% of the mean size) in rev-vdW-DF2, 0.49 (43%) in r²SCAN+rVV10, 0.33 (29%) in optB88-vdW and 0.29 (25%) in RPBE. In rev-vdW-DF2, all of them were too strong. RPBE's error is mostly that of NH₃ and two alkanes, which it binds too weakly or not at all. In rev-vdW-DF2, 7 differences between them of over 0.2 eV (0.61 on average) were 25% off, and 100% had the right sign. So rev-vdW-DF2 missed our pass mark (0.2 eV and 25%, with differences under 50% off and 85% right in sign). Trends between faces are barely tested. No measured case had a halogen, a precursor or a large ligand, or was on Mo or a compound.", "A random 75 early fragments were searched again, about three times as hard and from another seed. In rev-vdW-DF2 that found a state over 0.1 eV lower (3% of a mean formation energy) in 6 of them, by at most 0.8 eV. The larger ones among them had had about 50 to 65 starts on PET-MAD, where later ones have 112."], "first_starts_that_became_something_else_on_PET-MAD": {"SiI2N(CH3)2* + I*": 10}, "adsorption_energy_eV": {"reaction": "SiI3N(CH3)2(g) → SiI3N(CH3)2*", "rev-vdW-DF2": -1.37, "r²SCAN+rVV10": -1.33, "optB88-vdW": -1.49, "RPBE": 0.09, "range": "1.58 eV, 148% of their mean size (0.16 eV without RPBE)", "signs": "differ, but only by RPBE's"}, "formation_energy_eV": {"reaction": "2 CH4(g) + NH3(g) + SiH4(g) + 3 HI(g) → SiI3N(CH3)2* + 6 H2(g)", "rev-vdW-DF2": -2.03, "r²SCAN+rVV10": -1.86, "optB88-vdW": -2.25, "RPBE": 0.3, "range": "2.55 eV, 158% of their mean size (0.39 eV without RPBE)", "signs": "differ, but only by RPBE's"}, "desorption": {"about": "Whole, by detailed balance with an ideal gas, assuming that every collision sticks with no barrier, on 15 sites a nm². It may react sooner. The adsorbate's atoms vibrate harmonically on a rigid slab, with imaginary modes and those under 50 cm⁻¹ raised to that, which understates the entropy of what is loosely bound.", "°C": [200, 300, 400], "rev-vdW-DF2_zero_point_change_on_adsorbing_eV": 0.01, "free_energy_of_adsorption_at_10_Pa_eV": {"rev-vdW-DF2": [0.09, 0.38, 0.67], "r²SCAN+rVV10": [0.12, 0.42, 0.7], "optB88-vdW": [-0.03, 0.26, 0.55]}, "log10_rate_constant_per_s": {"rev-vdW-DF2": [4.5, 6.9, 8.5], "r²SCAN+rVV10": [4.9, 7.2, 8.8], "optB88-vdW": [3.2, 5.8, 7.6], "range": [1.7, 1.4, 1.2]}, "unbound_at_this_structure_or_too_weakly_bound_for_a_rate_in": ["RPBE"]}, "in_rev-vdW-DF2": {"bonded": "I to 1 Ti (×2)", "bonds_to_the_slab_Å": {"I11–Ti(s)": [2.98], "I13–Ti(s)": [2.91]}, "own_bonds_Å": {"C1–N5": 1.46, "N5–C6": 1.47, "N5–Si10": 1.71, "Si10–I11": 2.54, "Si10–I12": 2.5, "Si10–I13": 2.56}, "bader_charge_e": -0.17, "bader_charges_e": {"C1": 0.33, "N5": -1.46, "C6": 0.32, "Si10": 1.78, "I11": -0.41, "I12": -0.43, "I13": -0.36}, "work_function_eV": {"clean": 4.59, "with_it": 4.12}, "d_band_centre_of_the_bonded_atoms_when_clean_eV": 0.99, "largest_move_of_a_slab_atom_Å": 0.12, "wavenumbers_cm-1": "15 22 33 39 45 49 74 86 89 100 114 118 159 209 219 232 289 372 386 389 675 954 1045 1070 1115 1127 1251 1389 1408 1417 1425 1435 1454 2882 2895 2923 2952 3017 3024", "poses_and_their_eV_above_it_on_the_structures_mesh": [["I to 1 Ti (×2)", 0.0], ["I to 1 Ti (×2)", 0.03]], "structure_Å": "C1 0.00 0.00 3.26; H2 0.37 0.14 4.30; H3 0.70 0.51 2.58; H4 0.01 -1.07 3.02; N5 -1.33 0.57 3.09; C6 -1.34 2.02 3.32; H7 -0.64 2.50 2.62; H8 -1.03 2.26 4.36; H9 -2.34 2.44 3.14; Si10 -2.75 -0.32 3.47; I11 -2.52 -2.72 2.66; I12 -3.15 -0.51 5.92; I13 -4.84 0.79 2.48; Ti(s) -2.36 -2.78 -0.31; Ti(s) -4.62 1.61 -0.30"}, "run_times": ["a search for a fragment's poses with the learned potential PET-MAD (77 atoms): 557 s on 16 vCPUs (AMD EPYC).", "relaxations with a learned potential, and not DFT (77 atoms): 22 s on one shared H100.", "rev-vdW-DF2 relaxation of a slab, 6 runs (64 to 77 atoms): 52 to 156 s each on 16 vCPUs (AMD EPYC, Intel Xeon).", "rev-vdW-DF2 single point on a slab, with a search for lower electronic states, 3 runs (64 to 77 atoms): 33 to 312 s each on 16 vCPUs (AMD EPYC, Intel Xeon).", "r²SCAN+rVV10 single point on a slab, with a search for lower electronic states, 2 runs (64 to 77 atoms): 89 to 139 s each on 16 vCPUs (AMD EPYC).", "optB88-vdW single point on a slab, with a search for lower electronic states, 2 runs (64 to 77 atoms): 43 to 45 s each on 16 vCPUs (AMD EPYC, Intel Xeon).", "RPBE single point on a slab, with a search for lower electronic states, 2 runs (64 to 77 atoms): 30 to 33 s each on 16 vCPUs (AMD EPYC).", "rev-vdW-DF2 force constants of an adsorbate by finite differences in the DFT code, 3 runs (77 atoms): 258 to 760 s each on 16 vCPUs (AMD EPYC, Intel Xeon)."]}